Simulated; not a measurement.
{"material": "amorphous SiO₂/largely crystalline HfO₂ with an oxide layer of 75% Ge and 25% Ca", "family": "dipole layers between amorphous silica and largely crystalline hafnia", "design": {"dopant": "Ge", "codopant": "Ca", "share": 25}, "added_cations_1e14_per_cm2": {"Ca": 1.81, "Ge": 5.44}, "method": "Learned potentials made this structure. NEP89 quenched the two films, and PET-MAD relaxed them, and then, with every mass set to 25 u, melted the middle of the stack at 5000 K, held it at 3200 K for 4.5 ps, cooled it to 1400 K in 9 ps and then to 100 K, and relaxed it. r²SCAN at 500 eV (PAW, Γ point, dipole correction) then relaxed it for up to 12 steps, towards 0.12 eV/Å. Atoms tagged 0 stayed where the potentials put them, and those tagged 2 moved as one body. The undoped stacks' and crystalline oxides' values were calculated beforehand in the DFT code, with the same PAW files. A threshold shift is the vacuum step of a blank, which is the same stack with a layer of HfO₂, less this stack's.", "check_against_measurements": "This method missed its check: for six elements, differences between mean shifts were 0.32 V off, where 0.25 was allowed and predicting no change gives 0.44. That supports a large change's direction, and not its size. The other quantities are unchecked. No measured shift was compared for Ca. No measured shift was compared for Ge.", "limits": "There is no silicon channel, gate metal or fixed charge, and the layer was put at the interface by hand. The potentials have no explicit long-range electrostatics. PET-MAD's energies favour large dipoles more than r²SCAN's do, so it probably exaggerates differences between layers. The slab's free faces can set its gap. The melt's height is fixed by an assumed volume for each oxide, which the added thickness mostly repeats.", "note": "This is one small glass. Its step scatters from glass to glass by 0.6 to 1.2 V, depending on the layer, so only the mean of many is a prediction. A state's shares are as the DFT code divides it among the atoms, and another division would give other shares.", "zero_of_the_shifts": "The blank only adds HfO₂ to HfO₂, which should shift nothing, yet its vacuum step lies 0.26 ± 0.05 V from that of the stack with no layer, for an unknown cause. So the zero of these shifts is unsure by about that much, and those from the blank were mostly more negative than the measured ones. This layer's mean shift is negative from the blank and positive from the stack with no layer, so the calculation doesn't show which way it moves a threshold.", "threshold_shift_of_all_cells_V": {"mean": -0.26, "standard_error": 0.087, "cells": 128, "mean_from_the_stack_with_no_layer": 0.005}, "r2SCAN": {"vacuum_step_hafnia_less_silica_eV": -1.012, "slab_gap_eV": 2.331, "highest_filled_state_shares": {"Si": 0.0, "O": 0.94, "Hf": 0.05, "Ge": 0.01, "Ca": 0.0}, "lowest_empty_state_shares": {"Si": 0.0, "O": 0.54, "Hf": 0.06, "Ge": 0.39, "Ca": 0.01}, "threshold_shift_V": -0.497, "largest_force_left_eV_per_angstrom": 0.133, "dopants": {"Ca": {"effective_coordination_number": 5.0, "oxygen_bond_angstrom": 2.296, "share_of_its_oxygens_on_Si": 0.44, "share_of_its_oxygens_on_Hf": 0.78}, "Ge": {"effective_coordination_number": 3.85, "oxygen_bond_angstrom": 1.75, "share_of_its_oxygens_on_Si": 0.26, "share_of_its_oxygens_on_Hf": 0.65}}, "Si_O_Si_bridges": 42, "oxygens_on_one_Si": 12, "O_O_bonds": 0}, "structure_from_the_learned_potentials": {"cell_angstrom": [10.5, 10.5, 29.0], "elements": "Si O O O O O O Si O Si O O Si O Si Si O O O O O O O Si O Si Si Si O Si O O Si O Si O O O Si Si O O O O O O Si Si O O O O O O Si Si O O O O O Si Si O O O O Si O Si O Si O Hf Hf O Hf Hf Hf O O Hf Hf O O Hf Hf O Hf O O O O O O O Hf O Hf Hf O O O Hf O O O O O O Hf O O Hf O O O Hf O O O Hf O O O Hf O Hf O O O O O O O Hf Hf O Hf Hf O O O O O Ge O O Ge O O Ca Ge O O Ge O O Ge O Ge O O Ca O O", "tags": "0001010101010001011001101010100111000001011010011110001100101100101111101222212122212212112121222111122122112211111112222221122111212121122121111111111111111111111111", "positions_angstrom": [[4.192, 7.309, 6.281], [10.113, 2.678, 6.957], [5.676, 0.878, 5.159], [8.821, 5.655, 12.626], [7.445, 2.252, 6.665], [6.025, 6.888, 12.038], [2.158, 2.069, 6.436], [5.4, 8.384, 11.769], [2.629, 6.923, 6.054], [1.157, 4.12, 14.772], [1.363, 6.406, 8.382], [2.229, 6.862, 10.748], [7.486, 5.762, 8.616], [6.693, 7.176, 8.502], [5.198, 10.013, 5.978], [8.321, 0.318, 9.797], [8.448, 8.192, 6.415], [7.74, 5.191, 10.109], [8.397, 7.554, 10.761], [10.499, 6.681, 6.014], [5.989, 3.708, 5.291], [3.435, 3.015, 10.702], [0.264, 8.316, 9.99], [3.377, 1.341, 7.231], [9.274, 10.203, 10.981], [1.363, 6.176, 6.754], [0.958, 2.067, 12.674], [5.959, 2.256, 6.041], [3.82, 5.639, 12.418], [1.162, 3.162, 7.117], [6.44, 9.789, 6.999], [0.156, 5.362, 14.99], [0.894, 6.815, 9.862], [7.174, 1.415, 13.187], [8.837, 1.728, 7.262], [5.156, 6.067, 5.922], [8.263, 9.516, 8.818], [6.666, 4.734, 7.661], [5.213, 7.354, 9.119], [4.117, 4.069, 14.922], [4.788, 8.552, 5.375], [4.938, 1.387, 11.949], [4.85, 5.978, 9.92], [4.737, 2.256, 7.142], [6.974, 0.77, 10.543], [1.644, 3.34, 8.673], [6.424, 5.077, 6.067], [6.361, 0.648, 12.028], [9.13, 9.935, 14.329], [4.074, 3.21, 13.522], [2.652, 4.831, 14.998], [8.926, 6.031, 7.932], [8.643, 1.626, 8.869], [3.774, 10.405, 6.647], [4.482, 2.937, 11.967], [8.814, 5.984, 11.079], [4.245, 7.67, 7.879], [7.83, 5.786, 5.567], [5.248, 8.59, 10.16], [1.404, 4.589, 6.431], [4.009, 2.88, 16.058], [9.592, 8.599, 11.1], [8.938, 6.659, 6.422], [8.978, 0.225, 6.65], [1.144, 3.591, 13.225], [2.813, 1.052, 8.729], [10.316, 5.757, 10.455], [2.276, 2.286, 9.801], [1.24, 1.867, 11.034], [5.161, 5.606, 11.486], [6.268, 9.572, 12.414], [8.029, 9.513, 7.207], [6.795, 5.96, 17.739], [9.544, 1.509, 23.414], [4.296, 9.342, 22.313], [0.797, 7.903, 23.838], [6.044, 1.507, 23.415], [0.629, 2.803, 18.318], [9.544, 6.758, 23.413], [4.33, 6.888, 19.694], [2.546, 8.226, 22.021], [7.793, 9.345, 22.316], [2.545, 6.755, 23.41], [0.484, 4.254, 20.084], [0.791, 5.462, 23.78], [0.795, 4.092, 22.312], [9.722, 10.058, 16.345], [7.79, 5.465, 23.786], [2.5, 0.393, 19.65], [4.491, 9.629, 20.134], [7.796, 2.657, 23.84], [5.178, 8.564, 17.474], [6.045, 2.978, 22.025], [5.266, 5.165, 15.148], [7.796, 7.906, 23.841], [4.294, 7.903, 23.839], [7.793, 4.095, 22.314], [1.812, 7.405, 13.68], [2.536, 1.257, 15.705], [6.218, 0.744, 19.773], [4.216, 4.237, 20.234], [2.545, 2.975, 22.019], [4.292, 2.654, 23.839], [9.435, 6.795, 14.226], [7.79, 0.216, 23.789], [9.533, 0.256, 21.829], [4.235, 1.549, 19.644], [4.38, 5.025, 17.94], [0.797, 2.654, 23.838], [2.54, 0.251, 21.828], [2.606, 5.593, 19.588], [7.677, 9.754, 20.19], [1.886, 6.646, 17.96], [4.079, 3.075, 18.179], [9.61, 9.243, 18.182], [2.549, 9.143, 18.532], [9.504, 6.578, 18.933], [0.795, 9.342, 22.312], [9.543, 8.23, 22.025], [6.04, 0.255, 21.829], [0.791, 0.213, 23.782], [4.294, 4.093, 22.312], [2.541, 5.501, 21.827], [7.759, 6.5, 15.154], [6.368, 0.655, 17.691], [6.045, 6.755, 23.414], [6.039, 5.504, 21.827], [5.877, 5.236, 19.343], [10.323, 8.1, 15.591], [2.397, 1.475, 17.789], [4.295, 0.212, 23.784], [9.721, 1.227, 17.806], [6.046, 8.228, 22.025], [6.134, 3.198, 18.549], [9.532, 5.505, 21.828], [7.867, 2.47, 17.541], [9.457, 0.207, 19.665], [9.544, 2.979, 22.025], [2.545, 1.506, 23.412], [0.568, 7.839, 18.91], [4.294, 5.461, 23.783], [9.346, 3.814, 18.188], [1.24, 6.871, 20.391], [0.788, 1.536, 19.853], [2.241, 3.93, 18.411], [9.406, 5.042, 19.674], [10.007, 8.172, 12.595], [0.702, 9.558, 20.214], [5.694, 9.945, 16.401], [1.07, 10.422, 15.901], [1.06, 2.925, 15.877], [0.891, 9.485, 13.747], [4.153, 8.42, 18.871], [8.518, 1.36, 15.755], [7.403, 3.749, 16.104], [8.646, 1.072, 14.022], [3.906, 8.466, 12.393], [1.909, 1.116, 13.607], [2.818, 7.07, 12.363], [7.969, 1.711, 19.624], [6.797, 5.382, 16.095], [9.895, 1.714, 12.958], [4.088, 0.079, 15.859], [1.884, 6.88, 15.824], [7.777, 4.612, 20.201], [5.627, 4.063, 11.627]]}, "structure_after_r2SCAN": {"cell_angstrom": [10.5, 10.5, 29.0], "elements": "Si O O O O O O Si O Si O O Si O Si Si O O O O O O O Si O Si Si Si O Si O O Si O Si O O O Si Si O O O O O O Si Si O O O O O O Si Si O O O O O Si Si O O O O Si O Si O Si O Hf Hf O Hf Hf Hf O O Hf Hf O O Hf Hf O Hf O O O O O O O Hf O Hf Hf O O O Hf O O O O O O Hf O O Hf O O O Hf O O O Hf O O O Hf O Hf O O O O O O O Hf Hf O Hf Hf O O O O O Ge O O Ge O O Ca Ge O O Ge O O Ge O Ge O O Ca O O", "tags": "0001010101010001011001101010100111000001011010011110001100101100101111101222212122212212112121222111122122112211111112222221122111212121122121111111111111111111111111", "positions_angstrom": [[4.192, 7.309, 6.281], [10.113, 2.678, 6.957], [5.676, 0.878, 5.159], [8.876, 5.604, 12.592], [7.445, 2.252, 6.665], [6.027, 6.793, 12.028], [2.158, 2.069, 6.436], [5.406, 8.298, 11.812], [2.629, 6.923, 6.054], [1.262, 4.172, 14.602], [1.363, 6.406, 8.382], [2.288, 7.011, 10.639], [7.486, 5.762, 8.616], [6.693, 7.176, 8.502], [5.198, 10.013, 5.978], [8.302, 0.32, 9.778], [8.448, 8.192, 6.415], [7.77, 5.171, 10.097], [8.38, 7.533, 10.739], [10.499, 6.681, 6.014], [5.989, 3.708, 5.291], [3.425, 2.973, 10.658], [0.227, 8.352, 9.93], [3.377, 1.341, 7.231], [9.245, 10.222, 10.983], [1.363, 6.176, 6.754], [0.895, 2.191, 12.512], [5.959, 2.256, 6.041], [3.8, 5.524, 12.288], [1.162, 3.162, 7.117], [6.44, 9.789, 6.999], [0.251, 5.362, 14.941], [0.905, 6.871, 9.831], [7.156, 1.382, 13.084], [8.837, 1.728, 7.262], [5.156, 6.067, 5.922], [8.263, 9.516, 8.818], [6.666, 4.734, 7.661], [5.213, 7.354, 9.119], [4.224, 4.046, 14.784], [4.788, 8.552, 5.375], [4.896, 1.297, 11.89], [4.884, 5.935, 9.867], [4.737, 2.256, 7.142], [6.911, 0.69, 10.48], [1.644, 3.34, 8.673], [6.424, 5.077, 6.067], [6.325, 0.573, 11.97], [9.374, 10.094, 14.077], [4.076, 3.144, 13.423], [2.766, 4.827, 14.895], [8.926, 6.031, 7.932], [8.643, 1.626, 8.869], [3.774, 10.405, 6.647], [4.497, 2.864, 11.874], [8.844, 5.97, 11.051], [4.245, 7.67, 7.879], [7.83, 5.786, 5.567], [5.201, 8.54, 10.215], [1.404, 4.589, 6.431], [4.13, 2.8, 15.861], [9.553, 8.609, 11.038], [8.938, 6.659, 6.422], [8.978, 0.225, 6.65], [1.248, 3.697, 13.044], [2.813, 1.052, 8.729], [10.368, 5.801, 10.466], [2.266, 2.276, 9.751], [1.157, 1.899, 10.913], [5.185, 5.52, 11.414], [6.266, 9.511, 12.428], [8.029, 9.513, 7.207], [6.858, 5.991, 17.528], [9.623, 1.368, 23.096], [4.375, 9.201, 21.995], [0.876, 7.762, 23.52], [6.124, 1.366, 23.097], [0.747, 2.741, 18.082], [9.623, 6.617, 23.095], [4.372, 6.744, 19.483], [2.625, 8.085, 21.703], [7.873, 9.204, 21.998], [2.624, 6.614, 23.092], [0.616, 4.18, 19.801], [0.87, 5.322, 23.462], [0.874, 3.951, 21.994], [9.87, 10.058, 16.101], [7.869, 5.324, 23.469], [2.567, 0.319, 19.384], [4.61, 9.45, 19.758], [7.875, 2.516, 23.522], [4.888, 8.263, 17.003], [6.124, 2.837, 21.707], [5.398, 5.128, 14.916], [7.875, 7.766, 23.523], [4.373, 7.762, 23.521], [7.872, 3.954, 21.997], [1.719, 7.254, 13.502], [2.542, 1.334, 15.388], [6.289, 0.58, 19.516], [4.289, 4.098, 19.907], [2.624, 2.834, 21.702], [4.372, 2.513, 23.521], [9.559, 6.785, 14.103], [7.869, 0.075, 23.471], [9.612, 0.115, 21.512], [4.336, 1.412, 19.38], [4.514, 4.941, 17.654], [0.876, 2.513, 23.52], [2.619, 0.11, 21.51], [2.624, 5.469, 19.342], [7.765, 9.64, 19.873], [2.052, 6.644, 17.748], [4.166, 3.001, 17.962], [9.659, 9.19, 17.902], [2.618, 9.12, 18.179], [9.55, 6.495, 18.647], [0.874, 9.201, 21.994], [9.622, 8.089, 21.707], [6.119, 0.114, 21.511], [0.87, 0.072, 23.464], [4.374, 3.952, 21.994], [2.62, 5.36, 21.51], [7.827, 6.666, 15.002], [6.201, 0.28, 17.391], [6.124, 6.614, 23.096], [6.118, 5.363, 21.509], [5.967, 5.141, 19.074], [10.463, 8.13, 15.427], [2.546, 1.405, 17.496], [4.374, 0.071, 23.466], [9.912, 1.192, 17.511], [6.125, 8.087, 21.708], [6.237, 3.076, 18.158], [9.611, 5.364, 21.51], [8.044, 2.574, 17.259], [9.539, 0.124, 19.366], [9.623, 2.838, 21.707], [2.624, 1.365, 23.094], [0.601, 7.752, 18.63], [4.373, 5.32, 23.465], [9.507, 3.787, 17.934], [1.252, 6.777, 20.113], [0.906, 1.467, 19.604], [2.325, 3.896, 18.049], [9.515, 5.004, 19.488], [10.001, 8.169, 12.523], [0.793, 9.462, 19.887], [5.086, 9.896, 16.48], [1.252, 10.39, 15.673], [1.148, 2.886, 15.614], [1.038, 9.45, 13.505], [4.071, 8.202, 18.622], [8.419, 1.296, 15.602], [7.653, 3.882, 15.832], [8.68, 1.17, 13.856], [3.937, 8.345, 12.512], [1.82, 1.169, 13.396], [2.838, 6.971, 12.266], [8.01, 1.553, 19.197], [6.91, 5.452, 15.868], [9.812, 2.048, 12.858], [4.144, -0.041, 15.218], [2.078, 6.919, 15.642], [7.876, 4.456, 19.879], [5.656, 3.976, 11.548]]}, "run_times": ["melt and quench of 2 cells with the learned potential PET-MAD, 64 runs (166 atoms): 2,285 to 4,811 s each on 4 vCPUs (AMD EPYC, Intel Xeon).", "r²SCAN relaxation, 128 runs (166 atoms): 95 to 694 s each on 16 vCPUs (AMD EPYC, Intel Xeon).", "HSE06 single point, 4 runs (166 atoms): 393 to 558 s each on 16 vCPUs (AMD EPYC)."]}